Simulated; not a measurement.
{"formula": "Gd2Cl3", "space_group": "C2/m", "property": "band gap", "method": {"name": "HSE06, without phonons or spin–orbit coupling", "program": "dft", "known_error": "In our tests on 150 semiconductors to which it gave 1 to 4 eV, HSE06 missed the measured gap by 0.3 eV on average, and was up to about 1 eV too narrow in ionic ones."}, "notes": ["HSE06's band edges were sought on its k-mesh, at points where the ground state's bands lie at or near their edges, and where its own levels pointed to a narrower gap. So a place that symmetry doesn't fix is usually taken from those bands, and is only rough.", "HSE06 with spin–orbit coupling isn't set up here for magnets.", "Coordinates of k are in the reciprocal axes of the conventional cell.", "The remaining notes are on the crystal's structure and ground state.", "r²SCAN+rVV10 can choose the wrong magnetic order, or give one to a crystal that really has none."], "values": {"band_gap_eV": 1.14, "gap_type": "indirect", "valence_top_at": "near k = (0, 0.33, 0)", "conduction_bottom_at": "near k = (0.03, 0.52, −0.06)", "least_direct_gap_eV": 1.28, "least_direct_gap_at": "near k = (0, 0.44, 0.5)", "band_gap_with_spin_orbit_eV": null}, "measured": ["Measured: band gap 0.85 eV (electrical measurements).", "Measured: band gap 0.85 eV (from slope of log resistivity vs 1/T, resistivity versus temperature)."], "structure": {"cell": {"a": 15.287, "b": 3.882, "c": 10.135, "beta": 117.94}, "sites": [["Gd", "4i", 0.0939, 0, 0.4517], ["Gd", "4i", 0.3624, 0, 0.2073], ["Cl", "4i", 0.1578, 0, 0.0086], ["Cl", "4i", 0.266, 0, 0.3787], ["Cl", "4i", 0.4519, 0, 0.7671]], "relaxed_in": "r²SCAN+rVV10", "starting_structure": "a measured one from the Crystallography Open Database"}, "ground_state": {"method": "r²SCAN+rVV10", "program": "dft", "energy_above_hull_meV_per_atom": 0, "band_gap_eV": 0.71, "magnetic_order": "antiferromagnetic"}, "run_times": {"this_property": ["HSE06 single point with band energies (10 atoms, 36 k-points, bands at 7 k-points, spin-polarised): 1.9 min on 16 vCPUs (AMD EPYC).", "PBEsol+U single point, 2 runs (10 atoms, 16 k-points, spin-polarised): 12 to 13 s each on 4 vCPUs (AMD EPYC).", "PBEsol+U search for the lowest filling of the orbitals (10 atoms, 16 k-points, spin-polarised, light settings): 39 s on 4 vCPUs (AMD EPYC).", "HSE06 single point with band energies (10 atoms, 36 k-points, bands at 7 k-points, spin-polarised): 5.0 min on 16 vCPUs (AMD EPYC).", "Together these used 1.9 vCPU-hours."]}}